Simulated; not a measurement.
{"formula": "InSbTe2", "space_group": "P2_1/m", "property": "Bader charges", "method": {"name": "r²SCAN+rVV10, with Bader's analysis of the density", "program": "our DFT code", "known_error": "In our tests on over 100 crystals, our DFT code's and VASP's mean charges of an element differed by 0.01 e in the median, and by about 0.3 e at most, in perchlorates, where our DFT code's match a calculation with all the electrons."}, "notes": ["Sites are numbered by element in the order of the structure's list, and are given only where an element's atoms differ by 0.05 e or more.", "A Bader charge is not an oxidation state: in a salt it's usually smaller, and in an alloy it also counts how the atoms share the space.", "Our own script averages the atoms' charges, and gives any maximum of the density on a bond between two like atoms of a non-metal or metalloid to those atoms.", "Electrons between the atoms, as in an electride, count as an atom's unless the density has a maximum there.", "The values leave out spin–orbit coupling."], "structure": {"cell": {"a": 4.458, "b": 4.457, "c": 12.799, "beta": 99.96}, "sites": [["In", "2e", 0.0658, 0.25, 0.1288], ["Sb", "2e", 0.3209, 0.25, 0.6427], ["Te", "2e", 0.1882, 0.25, 0.3755], ["Te", "2e", 0.4322, 0.25, 0.8671]], "relaxed_in": "r²SCAN+rVV10", "starting_structure": "a calculated one from the Alexandria database"}, "values": {"mean_charges_e": {"In": 0.56, "Sb": 0.45, "Te": -0.51}, "charges_of_unlike_sites_e": {"Te1": -0.45, "Te2": -0.56}, "mean_basin_volumes_Å3": {"In": 25.5, "Sb": 27.9, "Te": 35.9}}, "ground_state": {"method": "r²SCAN+rVV10", "program": "our DFT code", "energy_above_hull_meV_per_atom": 108, "magnetic_order": "none"}, "notes_on_the_results": {"notes": ["The remaining notes are on the crystal's structure and ground state.", "The crystal's structure is within 0.1 Å of space group Cmcm.", "Another structure of this formula, one built by analogy with a form of TlSbTe₂, in space group R-3m, lies 20 meV per atom below the crystal."]}, "run_times": {"this_property": ["Our DFT code, r²SCAN+rVV10 single point with Bader charges (8 atoms, 378 k-points): 17 s on 16 vCPUs (AMD EPYC)."]}}